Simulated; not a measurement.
{"formula": "LiHgPS4", "space_group": "I-4", "property": "spin–orbit splittings at the band edges", "method": {"name": "r²SCAN with spin–orbit coupling", "program": "dft", "known_error": "In our tests on 11 semiconductors with no atom heavier than tellurium, r²SCAN's split-off energies were typically 5% under the measured ones (in Carrier and Wei, arXiv:cond-mat/0403409), while its gaps are usually too narrow, and its spin splittings have had only one test against measurement (Sakano et al., arXiv:1205.3005)."}, "notes": ["The bands, and so the gap, were made self-consistent with spin–orbit coupling, with no atom moved.", "Coordinates of k are in the reciprocal axes of the conventional cell.", "The remaining notes are on the crystal's structure and ground state.", "The gap in r²SCAN is typically 20 to 30% too narrow, by our tests."], "structure": {"cell": {"a": 5.952, "c": 9.345}, "sites": [["Li", "2a", 0, 0, 0], ["Hg", "2b", 0, 0, 0.5], ["P", "2c", 0, 0.5, 0.25], ["S", "8g", 0.2012, 0.2807, 0.1396]], "relaxed_in": "r²SCAN", "starting_structure": "a calculated one, made by putting other elements into a structure from the Materials Project or the Crystallography Open Database and relaxing it with the learned potential PET-OMat"}, "values": {"r²SCAN_gap_without_the_coupling_eV": 2.67, "r²SCAN_gap_with_the_coupling_eV": 2.67, "valence_top_at": "zone-boundary point k = (0.5, 0.5, 0)", "conduction_bottom_at": "Γ", "valence_spin_splitting_meV": 0, "valence_spin_splitting_coefficient_α_eV_Å": 0.11, "conduction_spin_splitting_meV": 0, "conduction_spin_splitting_coefficient_α_eV_Å": "under 0.05"}, "ground_state": {"method": "r²SCAN", "program": "dft", "energy_above_hull_meV_per_atom": 0, "magnetic_order": "none"}, "notes_on_the_results": {"notes": ["Without the coupling, neither edge is a threefold level that lies clear of the other bands, so no split-off energy is given.", "Spins at the valence edge: the band's two branches lie within 1 meV of each other. Near the zone-boundary point k = (0.5, 0.5, 0) they part by 2αk, with a linear coefficient α of 0.11 eV Å roughly along [2 3 0] and next to nothing across it. The spins keep mostly to one axis, along [0 1 0]. Their component along it makes up 94% of their squared length, with each direction of k weighted by its splitting squared. The points that are equivalent to it, or nearly, have other axes, and over them all the share is 48%. Rashba's pattern makes up 9% of the spins' squared length, with the same weights.", "Spins at the conduction edge: the band's two branches lie within 1 meV of each other. Near Γ they have no splitting that is linear in k, or one with a coefficient under 0.05 eV Å. The fit gives about 0.012, which is too small to be resolved here."]}, "run_times": {"this_property": ["r²SCAN+SOC single point with band energies (7 atoms, 4×4×4 k-mesh, with a search for the band edges over many further k-points): 11 s on 16 vCPUs (AMD EPYC)."]}}